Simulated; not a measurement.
{"formula": "Cs2PtCl3F", "space_group": "Amm2", "property": "band gap", "method": {"name": "HSE06, without phonons or spin–orbit coupling, but for the values that name the coupling", "program": "dft", "known_error": "We have no test on such crystals, and in our tests on nine compounds of Pd, Pt or Ir without moments, none an oxide, fluoride or chloride, HSE06 missed the measured gap by 0.3 eV on average, either way."}, "notes": ["If this gap lies between the filled and the empty d levels of Pt, excitations within that shell can absorb light far below it.", "The change that spin–orbit coupling makes to the gap is from HSE06 made self-consistent with it.", "Coordinates of k are in the reciprocal axes of the conventional cell."], "structure": {"cell": {"a": 4.439, "b": 9.257, "c": 10.671}, "sites": [["Cs", "4d", 0, 0.2166, 0], ["Pt", "2b", 0.5, 0, 0.252], ["Cl", "2b", 0.5, 0, 0.4654], ["Cl", "4e", 0.5, 0.2497, 0.2478], ["F", "2b", 0.5, 0, 0.0621]], "relaxed_in": "r²SCAN+rVV10", "starting_structure": "a calculated one from the Open Quantum Materials Database"}, "values": {"band_gap_eV": 3.72, "gap_type": "direct", "valence_top_at": "zone-boundary point k = (0, 0, 1)", "conduction_bottom_at": "zone-boundary point k = (0, 0, 1)", "least_direct_gap_eV": 3.72, "band_gap_with_spin_orbit_eV": 3.48, "least_direct_gap_with_spin_orbit_eV": 3.48}, "ground_state": {"method": "r²SCAN+rVV10", "program": "dft", "energy_above_hull_meV_per_atom": 54, "band_gap_eV": 2.41, "band_gap_with_spin_orbit_eV": 2.13, "magnetic_order": "none"}, "run_times": {"this_property": ["HSE06 single point with band energies, 2 runs (7 atoms): 8 s (16 k-points, bands at 1 k-point) and 24 s (54 k-points, bands at 4 k-points) on 16 vCPUs (Intel Xeon).", "HSE06+SOC single point with band energies (7 atoms, 16 k-points, bands at 1 k-point): 58 s on 16 vCPUs (Intel Xeon).", "Together these used 24 vCPU-minutes."]}}